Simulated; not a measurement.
{"material": "amorphous Ge₁₃Sb₈Te₇₉", "nominal_atomic_percent": {"Ge": 13.0, "Sb": 8.0, "Te": 79.0}, "how_its_cells_were_made": "A learned potential (a NEP) cooled 6 melts of about 100 atoms (starting temperature 1200 K) at 0.7 K/ps, under 0.3 GPa, and another, PET-MAD, annealed them. VASP, in r²SCAN+rVV10 without spin, then relaxed each glass's atoms and volume at 0 K. The melts were cooled under a load, which was chosen to bring six trial glasses near their measured densities. So fast a quench leaves more disorder than a real glass has, and the composition may really crystallise or unmix.", "cell": "Number 6 of 6. One cell's values scatter about the glass's.", "atoms_in_the_cell": {"Ge": 13, "Sb": 8, "Te": 79}, "structure": {"method": "A learned potential's quench, last relaxed in r²SCAN+rVV10 by our DFT code.", "cubic_cell_side_angstrom": 15.283, "positions_angstrom": {"Ge": [[1.47, 6.3, 7.66], [1.43, 8.22, 1.68], [4.62, 14.17, 8.75], [1.48, 4.94, 0.9], [0.28, 11.55, 2.21], [7.63, 8.9, 3.63], [5.22, 0.86, 12.14], [10.9, 13.81, 10.76], [6.23, 12.16, 0.68], [4.63, 12.24, 12.19], [3.19, 4.63, 4.57], [2.65, 10.75, 14.51], [13.03, 0.08, 14.02]], "Sb": [[9.83, 2.44, 4.34], [8.15, 2.9, 13.01], [2.59, 8.4, 11.04], [11.32, 7.79, 11.1], [9.74, 13.98, 14.84], [5.57, 6.23, 12.06], [12.04, 5.17, 7.0], [4.83, 12.87, 4.36]], "Te": [[13.7, 0.92, 3.83], [13.8, 11.05, 11.93], [1.52, 6.32, 13.88], [7.73, 3.0, 10.26], [5.71, 2.52, 2.51], [2.1, 13.8, 4.46], [12.09, 8.72, 2.81], [4.54, 10.84, 2.23], [2.62, 5.28, 11.1], [12.39, 9.76, 6.82], [9.37, 14.52, 8.78], [3.75, 0.99, 9.99], [1.33, 2.04, 12.67], [1.57, 13.77, 1.75], [5.33, 3.0, 13.62], [7.71, 0.14, 12.04], [1.26, 2.07, 7.06], [13.18, 12.24, 3.16], [13.98, 11.78, 5.78], [2.2, 11.37, 11.81], [9.97, 0.98, 1.38], [11.35, 13.61, 6.95], [7.17, 4.69, 3.68], [6.11, 10.71, 13.72], [5.44, 5.13, 5.96], [3.92, 14.36, 13.62], [8.78, 12.06, 1.4], [7.18, 5.68, 9.79], [3.3, 4.65, 8.36], [14.48, 0.21, 6.65], [12.47, 3.53, 3.88], [11.47, 0.72, 12.0], [5.39, 8.77, 10.71], [14.03, 8.69, 10.55], [11.69, 2.76, 8.54], [3.63, 8.17, 14.26], [14.39, 5.74, 8.83], [0.76, 2.54, 3.37], [3.4, 1.89, 5.01], [5.81, 14.76, 0.63], [11.42, 4.64, 11.7], [8.3, 6.35, 13.07], [6.9, 8.18, 7.08], [8.99, 7.03, 4.96], [14.79, 6.27, 1.95], [1.05, 6.19, 5.11], [10.77, 6.26, 2.82], [10.51, 7.14, 8.38], [0.25, 14.88, 13.49], [14.51, 2.98, 9.63], [1.95, 8.75, 8.26], [5.84, 2.14, 6.62], [9.66, 11.99, 12.16], [13.14, 12.69, 9.65], [1.29, 9.86, 3.87], [6.21, 14.62, 6.71], [5.31, 8.73, 4.83], [1.11, 2.37, 0.54], [10.84, 14.97, 4.44], [7.72, 5.84, 0.45], [9.32, 3.4, 6.94], [0.1, 10.07, 15.27], [12.51, 1.97, 0.44], [10.82, 9.37, 0.36], [6.73, 8.29, 1.22], [2.5, 13.0, 7.82], [3.82, 5.34, 2.09], [11.97, 5.28, 14.38], [8.35, 11.33, 4.5], [6.16, 12.63, 10.17], [14.86, 14.85, 9.63], [4.15, 11.14, 6.5], [14.1, 3.6, 12.38], [12.41, 13.03, 15.03], [8.3, 10.59, 7.22], [7.3, 0.26, 3.12], [13.58, 7.64, 5.54], [9.93, 10.18, 10.06], [12.63, 7.96, 14.11]]}}, "density": {"method": "The volume that VASP's r²SCAN+rVV10 gave after the learned potential's quench.", "known_error": "It was about 4% under the measured density in 32 chalcogenide glasses and films.", "g_per_cm3": 5.58}, "thermal_conductivity": {"method": "Calculated by the harmonic theory of Allen and Feldman, in r²SCAN+rVV10 without spin, by our plane-wave PAW DFT code. That relaxed the cell's atoms again at its volume, to 0.003 eV/Å, and found its force constants by perturbation theory, at 300 eV and Γ. They were interpolated to 4×4×4 wavevectors. The long-ranged forces of the Born charges are left out in this cell, where the filled and empty levels at that k-point, which may be a defect's, lie within 0.5 eV, and the levels there are smeared by 0.05 eV. A mode's diffusivity sums its couplings to the others by the heat flux, and we gave that sum's delta function a Gaussian's standard deviation of 0.26 meV, which is four spacings of the lower half of the modes. The modes have Bose–Einstein statistics, and the structure is frozen at every temperature. Anharmonicity, the long free paths of sound waves, any electrons' heat and a film's interfaces are left out.", "known_error": "It usually reads low, and it failed its check on changes. For about 35 chalcogenide glasses and films at room temperature, it gave a median of about 0.75 of the measured value, and 0.6 to 1.15 for eight in ten. Most bulk selenides read about 0.7, as did Ge₂Sb₂Te₅, the best-measured film, while one laboratory's films and two Te-rich glasses mostly read high. It followed the changes among bulk Ge–Ga–Se glasses, but among like tellurides it did worse than assuming none. Other temperatures are unchecked, and many such glasses soften or crystallise below 600 K.", "at_300_k_w_per_m_k": 0.133, "along_x_y_and_z_at_300_k_w_per_m_k": [0.108, 0.126, 0.164], "by_temperature_w_per_m_k": {"100 K": 0.126, "150 K": 0.13, "200 K": 0.131, "250 K": 0.132, "300 K": 0.133, "400 K": 0.133, "500 K": 0.133, "600 K": 0.133}}, "run_times": ["r²SCAN+rVV10 relaxation, perturbation theory and Allen–Feldman sums in our DFT code (100 atoms): 4,005 s on 16 vCPUs (AMD EPYC)."]}